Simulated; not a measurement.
{"formula": "La2Bi2Ti3O12", "space_group": "Fmm2", "property": "quasiparticle band gap", "method": {"name": "G₀W₀ from r²SCAN with the DFT code's correction for the incomplete basis and the self-energy's off-diagonal terms, without phonons or spin–orbit coupling, but for the values that name the coupling", "program": "The DFT code, with the basis correction and the off-diagonal terms from", "known_error": "In our tests on 28 compounds of Ti, V or Cr, G₀W₀ from r²SCAN with the basis correction and the self-energy's diagonal alone missed 9 measured band gaps by 0.3 eV on average (by 6% in the median) and by 0.9 at worst, and was too wide in 7 and too narrow in 2. It lay from 0.27 eV below to 2.61 eV above the 19 measured optical gaps, which excitons can lower, and differed from them by 32% in the median. Spin–orbit coupling was included in 24 of those tests."}, "notes": ["For the gap with spin–orbit coupling, each band edge is moved as the coupling moves it in r²SCAN.", "Excitons absorb light below this gap: by some tens of meV in a covalent semiconductor, by up to several tenths of an eV in an oxide, and by 1 to 4 eV where molecular ions or separate groups, such as NO₂⁻ or VO₄³⁻, hold them.", "Coordinates of k are in the reciprocal axes of the conventional cell."], "caution": "Some of these results are doubtful; see the notes after them.", "structure": {"cell": {"a": 5.429, "b": 33.075, "c": 5.439}, "sites": [["La", "8c", 0, 0.0651, 0], ["Bi", "8c", 0, 0.2115, 0.0832], ["Ti", "4a", 0, 0, 0.4989], ["Ti", "8c", 0, 0.1274, 0.5019], ["O", "8b", 0.25, 0.25, 0.2968], ["O", "8c", 0, 0.0583, 0.4973], ["O", "8c", 0, 0.181, 0.4877], ["O", "8d", 0.2509, 0, 0.7464], ["O", "16e", 0.2497, 0.115, 0.2479]], "relaxed_in": "r²SCAN", "starting_structure": "a calculated one from the Alexandria database"}, "values": {"band_gap_eV": 3.73, "gap_type": "indirect", "valence_top_at": "zone-boundary point k = (1, 0, 0)", "conduction_bottom_at": "Γ", "least_direct_gap_eV": 3.91, "least_direct_gap_at": "Γ", "numerical_error_eV": 0.25, "quasiparticle_weight_at_valence_top": 0.75, "quasiparticle_weight_at_conduction_bottom": 0.76, "gap_between_the_same_states_in_r²SCAN_eV": 2.59, "gap_between_the_same_states_with_bare_exchange_eV": 14.5, "band_gap_with_spin_orbit_eV": 3.73, "valence_top_with_spin_orbit_at": "zone-boundary point k = (0, 0, 1)", "least_direct_gap_with_spin_orbit_eV": 3.87}, "ground_state": {"method": "r²SCAN", "program": "dft", "energy_above_hull_meV_per_atom": 0, "band_gap_eV": 2.54, "band_gap_with_spin_orbit_eV": 2.55, "magnetic_order": "none"}, "notes_on_the_results": {"notes": ["In r²SCAN the valence-band top is at the zone-boundary point k = (0.5, 0.5, 0.5), where G₀W₀'s band is too near its own top to tell which is higher.", "On 25 k-points, with the screening and the empty bands cut off at 100 eV, G₀W₀'s gap is an unconverged 3.80 eV between the two states that form the edges with the basis correction, but before the bands mix. Extrapolating the mesh, from 15 and 25 points, changes that by −0.02 eV. The DFT code's own correction for the incomplete basis, taken from two further runs on that finer mesh, one without it and one with it and with the program's own choice of bands and screening cutoff, changes it by −0.03 eV. The self-energy's off-diagonal terms, which let the bands mix, are from one more run on that mesh, with more bands, and change the gap by −0.02 eV. An edge lies between the mesh's points, where the correction is interpolated. The numerical error is about ±0.25 eV, mostly from the basis. The basis's share of that error isn't measured for this crystal, but is taken as 40% of the correction, and at least 0.25 eV. That of the mixing is taken as 1% of the gap.", "r²SCAN can mix the empty f levels of La with the d levels, which the off-diagonal terms can undo.", "The weights Z, the gaps between the same states and any remark on the bands' order are for the states before they mix.", "The compact d and f levels of La and Ti converge very slowly with the basis in GW, so where they form a band edge, the gap rests on the DFT code's correction for that basis, and may be off by a few tenths of an eV. Its accuracy isn't established for Ti, where the error may be larger.", "Spin–orbit coupling changes r²SCAN's gap by under 0.02 eV.", "The quasiparticle equation is linearised, but for the off-diagonal terms' effect, which is the difference between its roots with and without them. The weights Z are from the runs without the basis correction.", "The DFT code gives the quasiparticle levels and their correction for the basis, and our own scripts extrapolate them in k-points and interpolate them onto a denser mesh of k-points."]}, "run_times": {"this_property": ["G₀W₀@r²SCAN quasiparticle energies with their ground state (19 atoms, 15 k-points, 634 bands, 100 eV screening cutoff): 98 s on 4 vCPUs (AMD EPYC).", "G₀W₀@r²SCAN quasiparticle energies with their ground state (19 atoms, 25 k-points, 634 bands, 100 eV screening cutoff): 58 s on 16 vCPUs (AMD EPYC).", "r²SCAN single point with band energies, 2 runs (19 atoms, 49 k-points): 16 s (bands at 9 k-points) and 16 s (bands at 2 k-points) on 4 vCPUs (AMD EPYC).", "G₀W₀@r²SCAN quasiparticle energies without the basis correction, with their ground state (19 atoms, 25 k-points, 634 bands, 100 eV screening cutoff): 4.5 min on 4 vCPUs (Intel Xeon).", "G₀W₀@r²SCAN quasiparticle energies with the basis correction, with their ground state (19 atoms, 25 k-points, 458 bands, 101 eV screening cutoff): 5.0 min on 4 vCPUs (Intel Xeon).", "G₀W₀@r²SCAN quasiparticle energies with the basis correction and off-diagonal terms, with their ground state (19 atoms, 25 k-points, 563 bands, 101 eV screening cutoff): 26 min on 4 vCPUs (Intel Xeon).", "r²SCAN+SOC single point with band energies (19 atoms, 49 k-points, with a search for the band edges over many further k-points): 59 s on 16 vCPUs (AMD EPYC).", "Together these used 3.0 vCPU-hours."]}}